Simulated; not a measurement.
{"formula": "Ba2ZrIrO6", "space_group": "Fm-3m", "property": "plasma frequency and Fermi velocity", "method": {"name": "r²SCAN", "program": "The DFT code and BoltzTraP2 26.3.1", "known_error": "In our tests on 28 metals, its plasma frequencies missed the measured ones by 13% in the median and were mostly too high, most of all in the magnets Fe and FeSn, at 1.7 and 2.6 times the measured."}, "notes": ["BoltzTraP2 interpolated the bands from 145 irreducible k-points. The sums over the Fermi surface are at 300 K, without spin–orbit coupling. The plasma frequency is Drude's, unscreened. All electrons are taken to have one mean free path λ, which isn't calculated. Correlations that make electrons heavier are left out.", "These are the figures of the magnetic order that is given, and can change much with that order.", "The remaining notes are on the crystal's structure and ground state.", "Without a U, r²SCAN can turn an insulating oxide or halide with moments into a metal.", "The magnetic orders were compared without spin–orbit coupling, which is strong on Ir, and can change which is lowest.", "r²SCAN can give a metal moments that are too large, or that the real one lacks, and can choose the wrong order."], "caution": "The crystal's structure or ground state is in some doubt; see the notes after the results.", "values": {"plasma_frequency_eV": 1.98, "rms_fermi_velocity_1e5_m_per_s": 2.43, "resistivity_times_mean_free_path_1e-16_ohm_m2": 31.9, "spin_polarisation_of_current_percent": -100}, "structure": {"cell": {"a": 8.203}, "sites": [["Ba", "8c", 0.25, 0.25, 0.25], ["Zr", "4a", 0, 0, 0], ["Ir", "4b", 0.5, 0.5, 0.5], ["O", "24e", 0.2545, 0, 0]], "relaxed_in": "r²SCAN", "starting_structure": "a calculated one from the Alexandria database"}, "ground_state": {"method": "r²SCAN", "program": "dft", "energy_above_hull_meV_per_atom": 2, "magnetic_order": "ferromagnetic"}, "notes_on_the_results": {"notes": ["The mean plasma frequency is 0.01 eV for the majority spin and 1.98 eV for the minority spin, which add in squares. In these sums the two spins have 0.00 and 0.35 states per eV and atom. With one relaxation time, the current's spin polarisation is 100%, in favour of the minority spin.", "The remaining notes are on the crystal's structure and ground state.", "The Ir ions lie on a symmetry axis and, by a rough count from the net moment, may have their d level partly filled. Uniform strains that split it led to no clearly lower state, but no run started from a Jahn–Teller distortion that alternates from ion to ion. So r²SCAN could have missed a gap that needs such a distortion, or an order of the orbitals or charges.", "Spin–orbit coupling takes the ground state's largest spin moment from 0.45 to 0.25 μB."]}, "run_times": {"this_property": ["r²SCAN single point with band energies, 5 runs (10 atoms, 1,024 k-points, spin-polarised): from 8 s (bands at 29 k-points) to 22 s (bands at 320 k-points) on 16 vCPUs (AMD EPYC), summing to 75 s.", "BoltzTraP2, band interpolation and Boltzmann transport, 3 runs (10 atoms, 5 bands): from 3 s (29 irreducible k-points) to 4 s (145 irreducible k-points) on 4 vCPUs (Intel Xeon), summing to 10 s.", "Together these used 21 vCPU-minutes."]}}